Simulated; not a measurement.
{"material": "amorphous SiO₂/largely crystalline HfO₂ with an oxide layer of Dy, at 3.6×10¹⁴ cations/cm²", "family": "thinner and thicker dipole layers between amorphous silica and largely crystalline hafnia", "design": {"dopant": "Dy", "codopant": null, "share": 50, "cations": 4}, "added_cations_1e14_per_cm2": {"Dy": 3.63}, "method": "Learned potentials made this structure. NEP89 quenched the two films, and PET-MAD relaxed them, and then, with every mass set to 25 u, melted the middle of the stack at 5000 K, held it at 3200 K for 4.5 ps, cooled it to 1400 K in 9 ps and then to 100 K, and relaxed it. r²SCAN in our DFT code at 500 eV (PAW, Γ point, dipole correction) then relaxed it for up to 12 steps, towards 0.12 eV/Å. Atoms tagged 0 stayed where the potentials put them, and those tagged 2 moved as one body. The undoped stacks' and crystalline oxides' values were calculated beforehand in our DFT code, with the same PAW files. A threshold shift is the vacuum step of a blank, which is the same stack with a layer of HfO₂, less this stack's. The learned potential is poor for open 4f shells, so it melted Y in place of Dy, and only the DFT relaxation tells the two apart. There Dy is trivalent, with its 4f electrons held in the core, so their levels are left out of the gap. The blank's layer has as many cations as this one. What HSE06 adds to the blank is taken from a blank with eight. No cell was tested for whether bonds still join the silica to the hafnia.", "check_against_measurements": "At this dose the method failed its check. With La, Al and Y, mean shifts from the blank were 0.165 V off, where predicting no shift gives 0.166, though the three came out in the measured order. From the stack with no layer, which wasn't the check's zero, they were 0.05 V off. The measured values were interpolated or scaled from other doses, and the other elements and quantities are unchecked at this one. Measured with Dy alone, in other stacks: about −0.25 V from a 1 nm cap, of which an unknown share reached the interface (Van Elshocht et al., Journal of Vacuum Science and Technology B 27, 209, 2009).", "limits": "There is no silicon channel, gate metal or fixed charge, and the layer was put at the interface by hand. The potentials have no explicit long-range electrostatics. PET-MAD's energies favour large dipoles more than r²SCAN's do, so it probably exaggerates differences between layers. The slab's free faces can set its gap. The melt's height is fixed by an assumed volume for each oxide, which the added thickness mostly repeats.", "note": "This is one small glass. Its step scatters from glass to glass by 0.6 to 1.2 V, depending on the layer, so only the mean of many is a prediction. A state's shares are as our DFT code divides it among the atoms, and another division would give other shares.", "caution": "Some of these results are doubtful; see the notes after them.", "zero_of_the_shifts": "The blank only adds HfO₂ to HfO₂, which should shift nothing, yet its vacuum step lies 0.21 ± 0.05 V from that of the stack with no layer, for an unknown cause. So the zero of these shifts is unsure by about that much, and those from the blank were mostly more negative than the measured ones. This layer's mean shift is negative from the blank and positive from the stack with no layer, so the calculation doesn't show which way it moves a threshold.", "threshold_shift_of_all_cells_V": {"mean": -0.096, "standard_error": 0.072, "cells": 127, "mean_from_the_stack_with_no_layer": 0.116}, "r2SCAN": {"vacuum_step_hafnia_less_silica_eV": -0.964, "slab_gap_eV": 4.333, "highest_filled_state_shares": {"O": 0.95, "Si": 0.0, "Hf": 0.04, "Dy": 0.01}, "lowest_empty_state_shares": {"O": 0.39, "Si": 0.0, "Hf": 0.61, "Dy": 0.0}, "threshold_shift_V": -0.308, "largest_force_left_eV_per_angstrom": 0.502, "dopants": {"Dy": {"effective_coordination_number": 5.69, "oxygen_bond_angstrom": 2.303, "share_of_its_oxygens_on_Si": 0.45, "share_of_its_oxygens_on_Hf": 0.65}}, "Si_O_Si_bridges": 45, "oxygens_on_one_Si": 6, "O_O_bonds": 0}, "structure_from_the_learned_potentials": {"cell_angstrom": [10.5, 10.5, 28.0], "elements": "O Si O O O Si Si Si Si O O Si O O O O Si O O O O O O Si O Si O O O O O Si O O O O Si O O Si O O Si O Si Si O O O Si Si Si Si O Si Si O Si O O O Si Si O O O O O O O O O O Hf O O O Hf Hf Hf O O O Hf O O O O Hf Hf Hf Hf O Hf Hf O O O O O Hf Hf O O O Hf Hf Hf O O O O O O O Hf O O O O O O O Hf O O Hf Hf Hf O O Hf O O O O Hf O O O O O O Hf Dy O Dy O O O O Dy O Dy", "tags": "1001110111111100000110001101011101111010101110000101000111010000011100012222111221212111111121221122212122212222111211122112121221112211221122121111111111", "positions_angstrom": [[3.638, 1.538, 12.033], [4.524, 10.298, 5.914], [1.972, 4.996, 6.46], [3.694, 10.457, 10.108], [2.258, 5.539, 11.0], [3.501, 4.591, 14.558], [3.104, 3.962, 7.031], [9.421, 4.922, 13.41], [3.91, 10.489, 11.732], [1.027, 8.551, 10.224], [8.655, 6.358, 12.951], [1.266, 8.886, 11.799], [3.972, 3.49, 13.486], [7.246, 4.693, 10.784], [4.598, 0.019, 7.552], [3.506, 0.895, 5.251], [0.924, 6.164, 6.926], [7.426, 4.479, 6.308], [9.435, 8.549, 8.624], [0.482, 5.02, 12.967], [8.374, 8.8, 12.094], [1.912, 10.171, 6.856], [0.801, 6.593, 8.495], [9.848, 1.529, 6.259], [1.767, 8.971, 15.241], [8.29, 7.23, 11.644], [3.828, 8.836, 5.69], [8.393, 0.624, 12.862], [4.62, 3.964, 6.364], [2.985, 5.851, 13.608], [4.535, 6.349, 10.029], [10.447, 7.599, 9.451], [3.237, 8.404, 8.209], [6.122, 2.616, 12.057], [6.696, 7.27, 11.294], [1.195, 7.469, 12.55], [4.506, 2.899, 12.117], [7.57, 10.186, 7.508], [6.362, 4.887, 13.226], [2.565, 8.672, 6.735], [0.122, 9.996, 12.2], [9.697, 3.078, 6.665], [7.105, 3.924, 12.206], [5.113, 10.031, 12.688], [5.852, 7.276, 9.895], [2.15, 1.126, 6.134], [9.974, 0.565, 7.572], [9.91, 5.659, 6.542], [6.497, 2.114, 6.895], [3.538, 5.065, 10.056], [7.138, 0.727, 6.324], [9.046, 10.265, 11.684], [8.919, 4.444, 7.013], [8.658, 4.427, 8.632], [4.135, 9.626, 8.837], [7.28, 5.005, 9.242], [5.441, 8.76, 9.411], [1.763, 5.934, 12.532], [6.092, 4.233, 8.51], [2.636, 9.606, 12.281], [2.488, 2.455, 7.03], [8.942, 10.105, 8.39], [6.124, 3.7, 6.966], [1.508, 7.546, 6.252], [8.492, 1.073, 5.479], [6.957, 6.571, 8.909], [8.88, 0.058, 10.05], [9.43, 6.88, 10.52], [3.309, 4.565, 8.496], [6.03, 0.002, 5.378], [0.724, 1.404, 5.402], [4.181, 3.816, 10.83], [3.554, 2.843, 20.931], [5.304, 3.96, 21.212], [0.057, 5.37, 20.73], [5.298, 5.33, 22.681], [3.266, 6.932, 17.349], [6.996, 0.422, 18.626], [7.012, 5.606, 18.575], [7.057, 1.376, 22.322], [7.055, 0.12, 20.74], [5.163, 1.474, 18.55], [1.803, 0.08, 22.694], [5.32, 2.841, 16.933], [7.052, 8.094, 20.923], [5.228, 9.465, 19.099], [1.804, 9.39, 19.044], [0.01, 9.525, 17.121], [1.818, 8.319, 17.113], [3.509, 0.329, 18.698], [10.441, 5.467, 18.578], [1.634, 2.726, 16.603], [3.542, 5.37, 20.73], [8.763, 2.9, 17.419], [8.808, 3.958, 21.215], [8.801, 5.333, 22.682], [1.802, 1.432, 18.371], [2.177, 4.107, 15.318], [8.81, 0.081, 22.692], [5.305, 0.081, 22.695], [5.302, 9.211, 21.222], [3.676, 5.268, 18.533], [3.551, 0.119, 20.738], [3.421, 3.439, 17.532], [0.057, 2.843, 20.933], [3.548, 6.622, 22.316], [1.805, 3.961, 21.219], [0.005, 0.377, 18.601], [0.056, 0.121, 20.734], [0.05, 8.095, 20.926], [5.308, 2.523, 22.741], [1.797, 7.774, 22.745], [8.742, 4.203, 19.062], [7.035, 6.98, 16.818], [5.397, 4.186, 19.042], [3.556, 1.374, 22.322], [7.092, 4.235, 16.974], [8.718, 6.726, 18.701], [5.329, 6.69, 18.691], [1.807, 2.523, 22.749], [5.302, 7.771, 22.744], [8.994, 4.797, 14.949], [4.748, 1.536, 15.65], [7.049, 6.624, 22.311], [10.15, 1.538, 16.705], [7.047, 5.369, 20.726], [5.296, 8.26, 17.286], [8.802, 9.211, 21.218], [0.056, 1.372, 22.322], [8.822, 1.539, 18.939], [0.309, 6.994, 17.331], [8.75, 8.289, 17.281], [7.058, 2.844, 20.928], [8.798, 7.773, 22.742], [7.013, 9.437, 17.329], [0.054, 3.976, 17.236], [1.8, 9.211, 21.219], [3.55, 8.094, 20.932], [1.855, 1.212, 15.302], [1.794, 4.786, 19.119], [1.801, 5.331, 22.692], [8.806, 2.524, 22.748], [8.85, 9.479, 19.049], [0.05, 6.625, 22.315], [7.01, 9.684, 13.976], [3.604, 9.64, 17.084], [6.919, 5.529, 15.129], [5.359, 8.782, 15.278], [7.164, 1.705, 17.01], [8.706, 9.015, 15.269], [4.776, 4.759, 15.609], [3.633, 10.318, 14.888], [8.678, 3.7, 12.602], [0.059, 10.378, 15.06]]}, "structure_after_r2SCAN": {"cell_angstrom": [10.5, 10.5, 28.0], "elements": "O Si O O O Si Si Si Si O O Si O O O O Si O O O O O O Si O Si O O O O O Si O O O O Si O O Si O O Si O Si Si O O O Si Si Si Si O Si Si O Si O O O Si Si O O O O O O O O O O Hf O O O Hf Hf Hf O O O Hf O O O O Hf Hf Hf Hf O Hf Hf O O O O O Hf Hf O O O Hf Hf Hf O O O O O O O Hf O O O O O O O Hf O O Hf Hf Hf O O Hf O O O O Hf O O O O O O Hf Dy O Dy O O O O Dy O Dy", "tags": "1001110111111100000110001101011101111010101110000101000111010000011100012222111221212111111121221122212122212222111211122112121221112211221122121111111111", "positions_angstrom": [[3.55, 1.522, 12.177], [4.524, 10.298, 5.914], [1.972, 4.996, 6.46], [3.686, 10.613, 10.006], [2.108, 5.6, 10.821], [3.361, 4.959, 14.298], [3.104, 3.962, 7.031], [9.338, 4.956, 13.327], [3.97, 10.535, 11.617], [0.988, 8.617, 10.16], [8.572, 6.388, 12.902], [1.254, 9.001, 11.72], [3.799, 3.687, 13.413], [7.203, 4.668, 10.756], [4.598, 0.019, 7.552], [3.506, 0.895, 5.251], [0.924, 6.164, 6.926], [7.426, 4.479, 6.308], [9.435, 8.549, 8.624], [0.381, 5.094, 12.834], [8.694, 8.796, 11.778], [1.912, 10.171, 6.856], [0.801, 6.593, 8.495], [9.848, 1.529, 6.259], [1.462, 9.4, 14.778], [8.349, 7.27, 11.548], [3.828, 8.836, 5.69], [8.461, 0.696, 12.789], [4.62, 3.964, 6.364], [2.959, 6.122, 13.228], [4.529, 6.329, 10.099], [10.437, 7.584, 9.44], [3.237, 8.404, 8.209], [5.995, 2.618, 12.075], [6.741, 7.312, 11.281], [0.999, 7.577, 12.434], [4.373, 2.94, 12.132], [7.57, 10.186, 7.508], [6.228, 4.885, 13.129], [2.565, 8.672, 6.735], [0.219, 10.23, 12.086], [9.697, 3.078, 6.665], [7.015, 3.908, 12.163], [5.263, 10.165, 12.458], [5.831, 7.275, 9.93], [2.15, 1.126, 6.134], [9.974, 0.565, 7.572], [9.91, 5.659, 6.542], [6.497, 2.114, 6.895], [3.477, 5.088, 10.036], [7.138, 0.727, 6.324], [9.084, 10.352, 11.581], [8.919, 4.444, 7.013], [8.658, 4.427, 8.632], [4.135, 9.626, 8.837], [7.277, 5.016, 9.225], [5.39, 8.764, 9.486], [1.609, 6.065, 12.322], [6.092, 4.233, 8.51], [2.716, 9.582, 12.145], [2.488, 2.455, 7.03], [8.942, 10.105, 8.39], [6.124, 3.7, 6.966], [1.508, 7.546, 6.252], [8.492, 1.073, 5.479], [6.916, 6.58, 8.91], [8.881, 0.186, 9.97], [9.446, 6.734, 10.442], [3.309, 4.565, 8.496], [6.03, 0.002, 5.378], [0.724, 1.404, 5.402], [4.021, 3.78, 10.808], [3.3, 3.353, 20.41], [5.05, 4.47, 20.691], [-0.197, 5.88, 20.21], [5.044, 5.84, 22.16], [2.986, 7.413, 16.904], [6.814, 0.92, 18.098], [6.758, 6.068, 18.104], [6.803, 1.886, 21.801], [6.801, 0.63, 20.219], [5.012, 1.947, 18.056], [1.549, 0.59, 22.173], [5.136, 3.234, 16.408], [6.798, 8.604, 20.402], [4.975, 9.954, 18.588], [1.532, 9.876, 18.551], [-0.271, 10.007, 16.641], [1.523, 8.803, 16.661], [3.297, 0.862, 18.195], [10.193, 5.938, 18.099], [1.387, 3.127, 16.151], [3.288, 5.88, 20.21], [8.559, 3.452, 16.771], [8.554, 4.468, 20.694], [8.547, 5.843, 22.161], [1.536, 1.893, 17.9], [1.973, 4.626, 15.016], [8.556, 0.591, 22.171], [5.051, 0.591, 22.174], [5.048, 9.721, 20.701], [3.44, 5.683, 17.983], [3.297, 0.629, 20.217], [3.23, 3.713, 17.066], [-0.197, 3.353, 20.412], [3.294, 7.132, 21.795], [1.551, 4.471, 20.698], [-0.259, 0.882, 18.088], [-0.198, 0.631, 20.213], [-0.204, 8.605, 20.405], [5.054, 3.033, 22.221], [1.543, 8.284, 22.225], [8.493, 4.686, 18.516], [6.766, 7.447, 16.443], [5.157, 4.633, 18.531], [3.302, 1.884, 21.801], [6.827, 4.69, 16.505], [8.471, 7.196, 18.276], [5.034, 7.117, 18.252], [1.553, 3.033, 22.228], [5.048, 8.281, 22.223], [8.832, 4.848, 14.857], [4.725, 1.749, 15.183], [6.795, 7.134, 21.79], [9.918, 2.006, 16.135], [6.793, 5.879, 20.206], [4.952, 8.68, 16.885], [8.548, 9.721, 20.697], [-0.198, 1.882, 21.801], [8.581, 2.052, 18.358], [-0.005, 7.46, 16.82], [8.51, 8.73, 16.848], [6.804, 3.354, 20.407], [8.544, 8.283, 22.222], [6.719, 9.972, 16.728], [-0.105, 4.381, 16.86], [1.546, 9.721, 20.698], [3.296, 8.604, 20.411], [1.648, 1.645, 14.853], [1.569, 5.258, 18.607], [1.547, 5.841, 22.172], [8.552, 3.034, 22.228], [8.539, 9.986, 18.538], [-0.204, 7.135, 21.795], [6.618, 10.494, 14.35], [3.283, 10.115, 16.633], [6.803, 6.03, 14.721], [5.016, 9.122, 14.939], [7.008, 2.129, 16.368], [8.424, 9.337, 14.876], [4.597, 5.234, 15.342], [3.285, 10.705, 14.433], [8.59, 3.692, 12.59], [-0.24, 10.835, 14.529]]}, "notes_on_the_results": {"known_limit": "Where our DFT code holds a lanthanide's 4f shell in the core, it uses pslibrary's PAW files with an added f projector. That projector was set by agreement with VASP, so a repeat in VASP isn't wholly independent. "}, "run_times": ["melt and quench of 2 cells with the learned potential PET-MAD, 64 runs (154 atoms): 2,453 to 8,651 s each on 4 vCPUs (AMD EPYC, Intel Xeon).", "r²SCAN relaxation in our DFT code, 128 runs (154 atoms): 119 to 1,497 s each on 16 vCPUs (AMD EPYC, Intel Xeon).", "HSE06 single point in our DFT code, 4 runs (154 atoms): 420 to 805 s each on 16 vCPUs (AMD EPYC, Intel Xeon)."]}